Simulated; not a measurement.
{"formula": "Y2MoRu3", "space_group": "R-3m", "property": "magnetic moments under pressure", "method": {"name": "r²SCAN, from cells of slightly less and more volume with the shape and atoms relaxed, at 0 K", "program": "dft", "known_error": "In our tests of r²SCAN on three strongly magnetic metals, the net moment's fall with pressure was within 12% of the measured one in two of them, but three times too small in YFe₂, and in 29 crystals whose d ln m/d ln V was 1 or more, another meta-GGA found no magnetic order in half, and typically differed by a factor of two in the rest."}, "caution": "The crystal's structure or ground state is in some doubt; see the notes after the results.", "structure": {"cell": {"a": 5.607, "c": 12.022}, "sites": [["Y", "6c", 0, 0, 0.3718], ["Mo", "3a", 0, 0, 0], ["Ru", "9d", 0.5, 0, 0.5]], "relaxed_in": "r²SCAN", "starting_structure": "a calculated one from the Alexandria database"}, "values": {"log_moment_slope_with_log_volume": 3.99, "hydrostatic_bulk_modulus_GPa": 164}, "ground_state": {"method": "r²SCAN", "program": "dft", "energy_above_hull_meV_per_atom": 0, "magnetic_order": "ferromagnetic", "kind_of_order_is_decided_in_this_method": false}, "notes_on_the_results": {"notes": ["With 2% less and more volume (steps of 0.02 in ln V), and the shape and atoms relaxed, in the same magnetic order, the pressure changes by +3.43 and −3.14 GPa, which is a bulk modulus of 164 GPa. Each 1% of volume changes a by 0.36% and c by 0.27%.", "The integral of the spin density's size, which is 0.20 μB per atom, changes by −7.96% when squeezed and by +8.02% when stretched, so d ln m/d ln V is 3.99. The net moment changes by −0.041 and +0.038 μB per formula unit.", "The remaining notes are on the crystal's structure and ground state.", "The magnetic order is undecided, since the lowest states are too close to rank with confidence. DFT often gives a metal weak moments that the real one lacks, so this one's may not be real.", "The ground state leaves out spin–orbit coupling, which is strong on Ru, and can change or remove the moments, and with them the order and any gap."]}, "run_times": {"this_property": ["r²SCAN relaxation in a fixed cell, 5 runs (6 atoms, 784 k-points, spin-polarised): from 9 s (1 step) to 13 s (3 steps) on 16 vCPUs (AMD EPYC), summing to 54 s."]}}